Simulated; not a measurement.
{"formula": "BiTaO4", "space_group": "Pnna", "property": "relaxed structure and ground state", "method": {"name": "PBEsol", "program": "VASP 6.6.1", "in_general": "The crystal is relaxed with density functional theory in VASP, a plane-wave PAW code, using PBEsol, a GGA functional, with spin. DFT starts from a learned potential's guess (PET-MAD or PET-OMat) where that lies near the starting structure, and from the starting structure too where the guess goes far. A few collinear magnetic orders are tried wherever a moment survives, and the relaxation keeps the starting symmetry unless such an order lowers it. All this is at 0 K, for perfectly ordered crystals, without zero-point energy, spin–orbit coupling, a Hubbard U or long-range dispersion forces. VASP gives the energies, forces and stresses, and our own optimiser moves the atoms and the cell, with the stress corrected for the finite cutoff.", "caveats": ["Spin–orbit coupling, which is left out, may narrow this gap. In our tests on 266 insulators with bismuth, pooled over methods from PBE and r²SCAN to hybrids and G₀W₀, it took 0.45 eV off the gap in the median, and up to 1.7."]}, "values": {"volume_Å3_per_atom": 13.78, "density_g_per_cm3": 9.12, "formation_energy_eV_per_atom": -2.281, "band_gap_eV": 3.02, "least_direct_gap_eV": 3.06, "magnetic_order": "none"}, "structure": {"cell": {"a": 5.656, "b": 11.759, "c": 4.971}, "sites": [["Bi", "4c", 0.25, 0, 0.2247], ["Ta", "4d", 0.6329, 0.25, 0.25], ["O", "8e", 0.0827, 0.0979, 0.9132], ["O", "8e", 0.1458, 0.6947, 0.0075]], "relaxed_in": "PBEsol", "starting_structure": "a measured one from the Crystallography Open Database", "before_relaxation": {"space_group": "Pnna", "cell": {"a": 5.638, "b": 11.773, "c": 4.961}, "sites": [["Bi", "4c", 0.25, 0, 0.2208], ["Ta", "4d", 0.6371, 0.25, 0.25], ["O", "8e", 0.081, 0.093, 0.906], ["O", "8e", 0.136, 0.697, 0.037]]}}, "measured": ["Measured at an unlisted temperature: a = 5.638 Å, b = 11.773 Å and c = 4.961 Å (Lee et al., Journal of Solid State Chemistry 174, 310, 2003; COD 1532721). The relaxed volume is 0.4% larger. In the measured cell, the relaxed fractional coordinates put every atom within 0.16 Å of its measured place."], "notes_on_the_results": {"notes": ["Relaxed BiTaO₄: space group Pnna, 24 atoms in the primitive cell, 13.78 Å³ per atom, 9.12 g/cm³", "Neighbours: Bi has 6 O (2 at 2.15, 2 at 2.31 and 2 at 2.71 Å). Ta has 6 O (2 at 1.90, 2 at 1.98 and 2 at 2.09 Å) [TaO₆ octahedron, angles 81 to 98°]. O1 has 1 Ta at 1.98 Å and 2 Bi at 2.15 and 2.31 Å. O2 has 2 Ta at 1.90 and 2.09 Å (141° apart) and 1 Bi at 2.71 Å. The shortest Bi–Bi distance is 3.60 Å, Bi–Ta 3.65 Å and Ta–Ta 3.77 Å.", "DFT ends in this structure both from the starting structure and from a learned potential's guess.", "Formation energy: −2.281 eV per atom, from rhombohedral Bi (space group R-3m), bcc Ta (space group Im-3m) and O₂ molecules.", "Magnetism: no moments survive from a start with parallel spins.", "Band gap (PBEsol): 3.02 eV, indirect, from Γ to a point near k = (0.2, 0, 0). At their nearest, the two edges' k-points lie 0.22 Å⁻¹ apart. The least direct gap is 3.06 eV, at Γ. Spin–orbit coupling, which is left out, may narrow this gap. In our tests on 266 insulators with bismuth, pooled over methods from PBE and r²SCAN to hybrids and G₀W₀, it took 0.45 eV off the gap in the median, and up to 1.7. Here k is in the reciprocal axes of the conventional cell."]}, "run_times": {"this_calculation": ["VASP, PBEsol single point, 3 runs (24 atoms): from 2.5 min to 3.2 min (both of those: 18 k-points, spin-polarised, light settings) on 32 vCPUs (AMD EPYC), summing to 8.2 min.", "The learned potential PET-OMat, finite-difference Hessian to precondition DFT's relaxation, 2 runs (24 atoms): 11 s each on 4 vCPUs (AMD EPYC).", "VASP, PBEsol relaxation, 2 runs (24 atoms): 4.7 min (18 k-points, 4 steps) and 7.0 min (12 k-points, 7 steps) on 32 vCPUs.", "VASP, PBEsol single point with band energies (24 atoms, 24 k-points, bands at 81 k-points): 5.4 min on 32 vCPUs (Intel Xeon).", "Together these used 14 vCPU-hours."]}}